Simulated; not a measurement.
{"material": "amorphous In₈₇Ge₁₃ oxide", "nominal_atomic_percent": {"Ge": 5.07, "In": 33.92, "O": 61.01}, "how_its_cells_were_made": "The learned potential PET-MAD-S 1.6 cooled 6 melts of about 100 atoms (starting temperature 3000 to 3500 K) at 67 to 230 K/ps, with its pressure corrected to DFT's, to 45% of their starting temperature, and then to 300 K in a few ps. VASP, in r²SCAN+rVV10 without spin, then relaxed each glass's atoms and volume at 0 K. Springs kept the hot anions from pairing. So fast a quench leaves more disorder than a real glass has, and the composition may really crystallise or unmix.", "cell": "Number 1 of 6. One cell's values scatter about the glass's.", "atoms_in_the_cell": {"Ge": 5, "In": 34, "O": 61}, "structure": {"method": "A learned potential's quench, last relaxed in r²SCAN+rVV10 by our DFT code.", "cubic_cell_side_angstrom": 11.005, "positions_angstrom": {"Ge": [[4.05, 4.23, 4.19], [0.97, 2.72, 1.01], [8.51, 8.17, 5.61], [0.98, 9.13, 9.32], [5.42, 8.14, 9.48]], "In": [[7.5, 10.74, 2.9], [10.47, 2.83, 8.82], [1.62, 4.92, 7.53], [4.3, 9.2, 1.49], [9.61, 4.86, 6.1], [8.27, 5.61, 2.98], [6.54, 10.5, 7.08], [3.88, 10.82, 4.89], [7.23, 2.57, 1.03], [9.69, 0.34, 5.83], [0.21, 7.92, 1.94], [8.98, 8.14, 8.74], [1.35, 2.22, 5.46], [4.28, 2.21, 6.98], [10.98, 5.63, 10.52], [2.89, 7.65, 3.8], [6.75, 2.53, 4.45], [1.76, 0.74, 8.32], [7.56, 2.52, 7.7], [0.5, 8.03, 5.96], [5.09, 0.56, 9.95], [5.29, 5.58, 6.85], [3.33, 3.61, 9.78], [5.3, 5.4, 1.39], [9.68, 2.43, 3.23], [7.61, 5.08, 9.7], [2.78, 6.66, 0.1], [9.99, 10.86, 0.35], [1.15, 10.81, 2.82], [4.18, 1.73, 1.81], [3.44, 8.33, 6.93], [0.83, 5.14, 3.54], [7.85, 7.99, 0.8], [6.0, 7.83, 4.1]], "O": [[9.69, 6.94, 6.37], [7.71, 6.75, 4.81], [10.99, 1.43, 7.13], [10.87, 8.64, 8.06], [8.35, 3.19, 5.9], [7.7, 8.56, 7.18], [3.81, 4.21, 7.65], [5.44, 2.32, 0.05], [0.76, 4.21, 5.66], [8.75, 1.18, 1.44], [8.41, 1.04, 4.26], [6.12, 1.35, 2.67], [2.08, 9.02, 2.21], [4.07, 8.3, 10.57], [6.6, 9.45, 1.57], [6.87, 4.68, 7.85], [1.03, 5.97, 1.37], [10.33, 9.81, 2.16], [10.45, 4.75, 8.04], [9.21, 6.41, 9.91], [9.92, 9.31, 5.36], [1.52, 2.94, 8.61], [6.79, 7.23, 10.11], [2.25, 9.14, 5.28], [2.43, 9.61, 8.45], [4.79, 9.78, 6.44], [3.91, 7.03, 1.91], [3.54, 1.58, 9.04], [2.66, 2.94, 0.71], [9.35, 6.94, 1.76], [3.28, 2.97, 5.08], [9.83, 4.7, 3.98], [0.62, 1.02, 1.14], [5.95, 9.79, 9.14], [0.96, 7.98, 10.64], [6.6, 6.72, 2.35], [5.59, 4.36, 5.07], [8.3, 0.5, 7.32], [2.92, 0.82, 3.31], [0.72, 7.2, 3.94], [4.01, 0.0, 0.63], [0.09, 1.05, 4.28], [5.53, 1.23, 5.53], [5.92, 1.41, 8.15], [1.95, 6.85, 6.89], [10.83, 3.49, 10.93], [4.53, 9.22, 3.58], [2.87, 5.46, 3.92], [4.82, 7.23, 8.13], [7.2, 4.66, 0.64], [8.49, 2.96, 9.51], [4.67, 3.76, 2.6], [4.57, 7.01, 5.4], [7.84, 3.5, 2.89], [0.41, 10.78, 9.74], [4.32, 5.24, 10.62], [8.93, 9.28, 10.5], [1.85, 5.43, 9.64], [7.37, 9.36, 4.64], [0.57, 3.23, 2.65], [2.67, 0.88, 6.42]]}}, "density": {"method": "The volume that VASP's r²SCAN+rVV10 gave after the learned potential's quench.", "known_error": "It was 4% from the measured density (root mean square) in 45 oxide glasses and dense films.", "g_per_cm3": 6.53}, "thermal_conductivity": {"method": "Calculated by the harmonic theory of Allen and Feldman, in r²SCAN+rVV10 without spin, by our plane-wave PAW DFT code. That relaxed the cell's atoms again at its volume, to 0.003 eV/Å, and found its force constants by perturbation theory, at 500 eV and Γ. They were interpolated to 4×4×4 wavevectors, with the long-ranged forces of the Born charges. A mode's diffusivity sums its couplings to the others by the heat flux, and we gave that sum's delta function a Gaussian's standard deviation of 1 meV, which is four spacings of the lower half of the modes. The modes have Bose–Einstein statistics, and the structure is frozen at every temperature. Anharmonicity, the long free paths of sound waves, any electrons' heat and a film's interfaces are left out.", "known_error": "It usually reads low, and it failed its check on films. For about 55 bulk oxide glasses at room temperature, it gave a median 0.8 of the measured value, and 0.65 to 1.1 for eight in ten. About a quarter of those were measured as diffusivities, which we multiplied by our own heat capacities. For 19 oxide and nitride films the median was 0.8 too, but that range was 0.5 to 1.6, and it predicted the changes between one laboratory's films no better than assuming none. In–Zn and In–Ga–Zn oxides read 0.45 to 0.75, and no oxide of Hf or Zr could be checked. Other temperatures are nearly unchecked, and the cold values can be much lower still, as Si₃N₄'s was at 100 K.", "at_300_k_w_per_m_k": 0.755, "along_x_y_and_z_at_300_k_w_per_m_k": [0.767, 0.74, 0.758], "by_temperature_w_per_m_k": {"100 K": 0.436, "150 K": 0.568, "200 K": 0.656, "250 K": 0.715, "300 K": 0.755, "400 K": 0.803, "500 K": 0.828, "600 K": 0.843}}, "dielectric_response": {"method": "Perturbation theory in r²SCAN+rVV10 by our DFT code, on a shifted 2×2×2 mesh, with the ions' part from the harmonic modes at Γ. One soft mode can dominate that part in a cell.", "known_error": "These weren't themselves checked against measurements. In 356 oxide cells both constants were a median 2% above those of a method in VASP, whose static constant erred by about 25% against measured oxides. That one was 1.6 to 1.8 times too high for five of nine films with much La or Zr, and only 0.4 to 0.6 of the four highest measured constants, those of Nb₂O₅, SrTa₂O₆, LaLuO₃ and a bismuth borate.", "electronic_dielectric_constant": 4.3, "static_dielectric_constant": 14.3, "mean_born_charges_e": {"Ge": 3.38, "In": 3.26, "O": -2.09}}, "notes_on_the_results": {"remarks": ["1 of the 6 melts showed Bragg peaks at first, and ended amorphous only when cooled again, faster."]}, "run_times": ["r²SCAN+rVV10 relaxation, perturbation theory with a field and Allen–Feldman sums in our DFT code (100 atoms): 766 s on 16 vCPUs (AMD EPYC)."]}